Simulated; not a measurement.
{"material": "amorphous Zr₃₀Ta₂₈Ca₂₇Ti₁₅", "family": "amorphous metals", "design": {"base": "Ca", "second": "Ta", "second_percent": 28, "third": "Ti", "third_percent": 15, "fourth": "Zr", "fourth_percent": 30}, "nominal_atomic_percent": {"Ca": 27.0, "Ta": 28.0, "Ti": 15.0, "Zr": 30.0}, "method": "One cell of this glass, which learned potentials quenched from the melt and DFT then relaxed. One cell's values scatter about the glass's. So fast a quench leaves more disorder than a real glass has, and the composition may really crystallise or unmix. VASP then calculated the cells in r²SCAN at one k-point, without spin. A cell counts as relaxed if no force is over 0.15 eV/Å. For the moduli, our DFT code relaxed the atoms of this cell further, to a tolerance of 0.01 eV/Å, in r²SCAN at one k-point, at VASP's volume and with spin treated as in VASP. Atoms moved by up to 0.59 Å, so the moduli are of a slightly different structure from the other values'. Our DFT code then relaxed the atoms again under each of six strains, at ±1%. A cell gives no moduli if an atom then moves by over 0.15 Å. One k-point is coarse for a metal, so a finer mesh could move the moduli either way. The moduli are Voigt's averages, an upper bound. Neighbours are counted within the mean of their solid-angle shells, and their means are over the atoms. The mean bond length averages each kind of bond's median. The formation energy is from the elements' crystals and molecules, whose runs had their own cutoff and k-meshes, with no correction.", "check_against_measurements": {"summary": "Against measurements on amorphous metals, this method's mean error, and its root-mean-square error in a change, were: density 3% high and 9% (31 cases); Young's modulus 9% low and 17% (58 cases, and 2 with no value). Over amorphous materials of all sorts, they were 1% high and 2% for 50 bond lengths, and 1% high and 13% for 53 coordination numbers. No formation energy or thermal conductivity was compared. Magnetisations were compared almost only for alloys rich in Fe, Co and Ni. The spins start parallel, so a dilute alloy can keep a moment here and really be no ferromagnet, as Co₄₅Y₅₅ did, with 0.12 T. Moduli for which DFT relaxed the atoms under strain, as here, weren't compared with measurements. In those that were, a learned potential proposed how the atoms shift, which relaxes them less fully, and so gives stiffer values. So this record's method is probably further below measured moduli, on average, than that comparison shows.", "properties": {"density": {"bar": "missed, with an error in a change of 9%, against a bar of 5.5% and 80% for predicting no change", "least_change_taken_as_resolved": "10%"}, "Young's modulus": {"bar": "unchecked", "least_change_taken_as_resolved": "22%"}}}, "caution": "Some of these results are doubtful; see the notes after them.", "atoms_in_the_cell": {"Ca": 27, "Ta": 28, "Ti": 15, "Zr": 30}, "density_g_per_cm3": 6.256, "youngs_modulus_gpa": 35.725, "mean_coordination": 12.14, "mean_bond_length_angstrom": 3.247, "formation_energy_ev_per_atom": 0.28, "bulk_modulus_gpa": 46.185, "shear_modulus_gpa": 13.028, "failures": [], "structure_from_the_learned_potential": {"cubic_cell_side_angstrom": 13.806, "positions_angstrom": {"Ca": [[13.25, 13.592, 2.214], [7.005, 10.961, 10.997], [1.338, 8.876, 13.775], [13.742, 10.273, 5.505], [8.127, 8.922, 0.326], [10.06, 12.089, 8.762], [2.692, 13.593, 0.438], [4.738, 10.307, 13.702], [10.668, 9.601, 12.119], [4.365, 13.566, 4.511], [1.85, 7.571, 4.379], [6.397, 13.467, 0.502], [6.559, 10.537, 3.227], [12.496, 9.814, 2.059], [8.446, 7.027, 3.376], [7.639, 8.991, 7.823], [7.237, 12.35, 6.277], [9.969, 13.523, 12.503], [0.115, 12.199, 12.363], [2.381, 11.132, 3.09], [10.947, 13.323, 5.085], [9.629, 12.025, 1.922], [7.722, 1.359, 3.626], [4.568, 7.414, 2.178], [10.083, 9.736, 5.119], [4.489, 9.437, 5.842], [13.283, 9.597, 9.764]], "Ta": [[6.932, 2.91, 0.462], [4.709, 8.305, 9.465], [12.826, 3.002, 9.233], [1.687, 5.905, 13.121], [0.833, 6.382, 7.077], [2.282, 12.394, 6.821], [2.806, 4.438, 2.799], [4.841, 3.978, 7.342], [6.031, 4.132, 11.855], [7.446, 3.933, 6.033], [3.106, 4.264, 11.525], [8.415, 4.757, 10.596], [9.892, 4.123, 8.107], [4.905, 5.485, 9.712], [6.07, 1.568, 6.717], [4.424, 2.012, 12.83], [7.208, 5.876, 8.205], [9.374, 3.242, 12.811], [0.38, 0.478, 5.702], [3.998, 0.229, 8.222], [11.927, 1.599, 7.222], [12.966, 5.77, 9.098], [9.84, 6.208, 12.556], [11.25, 4.44, 10.926], [9.317, 4.571, 1.428], [1.857, 12.169, 9.476], [3.587, 6.655, 7.512], [7.171, 3.037, 8.847]], "Ti": [[2.962, 1.951, 6.423], [8.89, 1.633, 7.0], [1.956, 1.538, 11.345], [4.809, 3.221, 4.647], [0.437, 3.163, 6.696], [4.518, 2.389, 9.905], [13.551, 3.007, 2.068], [4.446, 2.313, 1.919], [0.333, 4.594, 4.295], [11.744, 4.668, 2.865], [12.162, 4.85, 6.445], [2.774, 4.797, 5.657], [0.36, 4.245, 11.318], [2.157, 4.278, 8.663], [12.451, 2.311, 4.458]], "Zr": [[12.586, 1.884, 12.514], [6.793, 0.092, 9.096], [9.464, 6.347, 6.331], [4.386, 7.086, 12.206], [10.672, 2.115, 1.637], [1.218, 1.143, 8.553], [7.253, 5.839, 0.039], [10.105, 6.969, 9.54], [12.095, 7.817, 7.205], [9.922, 3.674, 4.811], [7.122, 1.516, 11.556], [4.214, 13.303, 11.06], [6.571, 4.411, 2.899], [1.738, 3.003, 0.143], [12.177, 4.458, 13.781], [2.168, 9.372, 8.063], [12.601, 0.164, 10.002], [1.977, 6.881, 10.171], [9.896, 1.866, 9.886], [5.633, 6.117, 5.404], [4.356, 4.713, 0.455], [2.956, 9.97, 10.955], [12.123, 7.053, 4.38], [1.899, 1.974, 3.693], [13.313, 12.458, 7.699], [12.763, 6.89, 12.026], [0.275, 6.03, 1.817], [7.214, 7.339, 11.001], [11.108, 7.066, 1.158], [4.542, 11.285, 8.631]]}}, "structure_relaxed_by_dft": {"cubic_cell_side_angstrom": 13.66, "positions_angstrom": {"Ca": [[13.096, 13.42, 2.08], [7.174, 10.943, 10.886], [1.351, 8.915, 0.153], [13.392, 10.353, 5.321], [8.179, 8.938, 0.366], [10.045, 11.831, 8.628], [2.615, 13.232, 0.338], [4.771, 10.153, 13.233], [10.619, 9.538, 11.963], [4.427, 13.33, 4.373], [1.71, 7.653, 4.525], [6.308, 13.223, 0.551], [6.387, 10.382, 3.075], [12.242, 9.774, 1.874], [8.195, 6.958, 3.335], [7.583, 8.958, 7.708], [7.153, 12.172, 6.207], [9.887, 13.333, 12.342], [13.622, 12.072, 12.104], [2.32, 11.067, 3.106], [10.779, 13.179, 5.151], [9.525, 12.072, 1.933], [7.706, 1.408, 3.546], [4.318, 7.393, 2.144], [9.835, 9.665, 4.897], [4.488, 9.329, 5.8], [13.053, 9.46, 9.608]], "Ta": [[6.927, 2.876, 0.5], [4.715, 8.113, 9.377], [13.01, 3.322, 8.955], [1.739, 5.901, 13.024], [0.72, 6.212, 7.137], [2.294, 12.207, 6.745], [2.87, 4.288, 2.843], [4.744, 3.803, 7.263], [5.989, 4.028, 11.772], [7.394, 3.949, 5.971], [3.035, 4.164, 11.394], [8.33, 4.775, 10.486], [9.819, 4.209, 8.067], [4.86, 5.284, 9.616], [6.159, 1.508, 6.626], [4.342, 1.899, 12.688], [7.08, 5.881, 8.146], [9.304, 3.253, 12.69], [0.382, 0.382, 5.653], [4.145, 0.057, 8.066], [11.89, 1.789, 7.132], [12.617, 6.06, 9.186], [9.827, 6.186, 12.382], [11.155, 4.305, 10.793], [9.133, 4.438, 1.579], [1.91, 12.002, 9.384], [3.436, 6.547, 7.484], [7.12, 3.033, 8.798]], "Ti": [[3.105, 1.723, 6.263], [8.921, 1.727, 6.939], [1.923, 1.561, 11.168], [4.862, 2.944, 4.591], [0.676, 3.085, 6.353], [4.508, 2.286, 9.769], [13.464, 2.982, 2.193], [4.289, 2.192, 1.808], [0.275, 4.79, 4.381], [11.584, 4.583, 2.918], [12.026, 4.747, 6.455], [2.834, 4.822, 5.532], [0.339, 4.178, 11.313], [2.2, 4.124, 8.644], [12.247, 2.244, 4.461]], "Zr": [[12.406, 1.84, 12.384], [6.838, 0.095, 9.054], [9.297, 6.34, 6.223], [4.357, 6.963, 12.066], [10.567, 2.073, 1.504], [1.384, 1.16, 8.453], [7.245, 5.801, 0.01], [9.851, 7.026, 9.411], [11.849, 7.821, 7.032], [9.826, 3.662, 4.796], [7.058, 1.452, 11.454], [4.147, 13.154, 10.916], [6.17, 4.484, 2.802], [1.675, 2.872, 0.202], [12.121, 4.367, 0.002], [2.044, 9.249, 7.944], [12.423, 0.453, 9.809], [1.851, 6.704, 10.111], [9.736, 1.907, 9.803], [5.535, 6.066, 5.46], [4.248, 4.694, 0.411], [2.647, 9.656, 10.848], [11.902, 7.005, 4.24], [1.883, 1.744, 3.639], [13.256, 12.351, 7.707], [12.719, 6.888, 12.073], [0.372, 5.942, 1.852], [7.133, 7.402, 10.886], [10.973, 6.894, 1.181], [4.548, 10.985, 8.718]]}}, "notes_on_the_results": {"known_limit": "A later test found that the cells of amorphous Zr₃₀Ta₂₈Ca₂₇Ti₁₅ have partly unmixed. On average, Ca is 70% of the atoms in a cell's richer half and 3% in the other, where a random mix would give about 35% and 20%. The means over the cells may therefore depend on their size, and needn't be a uniform film's."}, "run_times": ["tight r²SCAN relaxation in our DFT code, 6 runs (100 atoms): 110 to 1,197 s each on 16 vCPUs (AMD EPYC, Intel Xeon).", "r²SCAN relaxations in our DFT code at a strain of each sign, 19 runs (100 atoms): 155 to 646 s each on 16 vCPUs (AMD EPYC, Intel Xeon)."]}